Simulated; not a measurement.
{"formula": "C4H7O2N", "space_group": "P2_1", "property": "band gap under pressure", "method": {"name": "r²SCAN+rVV10, from cells of slightly less and more volume with the shape and atoms relaxed, at 0 K", "program": "dft", "known_error": "In our tests of r²SCAN on nine mostly stiff crystals without moments, the gap's dE/d ln V was on average 1.0 eV from the measured one and its dE/dP 7 meV per GPa, though a soft crystal's error per GPa can be many times that."}, "notes": ["Its molecules, chains or layers are only weakly bound to one another, so the modulus, and any slope per GPa, is rough.", "The remaining notes are on the crystal's structure and ground state.", "In a crystal of molecules, the gap in r²SCAN+rVV10 was typically 35 to 45% narrower than by G₀W₀ in our tests."], "caution": "Some of these results are doubtful; see the notes after them.", "values": {"gap_slope_with_pressure_meV_per_GPa": -68.6, "gap_slope_with_log_volume_eV": 0.7, "least_direct_gap_slope_with_log_volume_eV": 0.7, "hydrostatic_bulk_modulus_GPa": 10.1}, "structure": {"cell": {"a": 5.675, "b": 7.005, "c": 6.438, "beta": 117.05}, "sites": [["C", "2a", 0.1578, 0.0244, 0.2355], ["C", "2a", 0.1152, 0.3807, 0.6701], ["C", "2a", 0.1412, 0.5415, 0.8432], ["C", "2a", 0.3301, 0.5, 0.096], ["H", "2a", 0.1514, 0.4191, 0.5231], ["H", "2a", 0.2025, 0.679, 0.8038], ["H", "2a", 0.2779, 0.1466, 0.3287], ["H", "2a", 0.2281, 0.736, 0.3577], ["H", "2a", 0.2133, 0.9759, 0.1028], ["H", "2a", 0.2168, 0.2484, 0.7511], ["H", "2a", 0.2959, 0.8992, 0.581], ["O", "2a", 0.2542, 0.527, 0.2497], ["O", "2a", 0.4428, 0.9426, 0.8638], ["N", "2a", 0.1776, 0.8669, 0.4029]], "relaxed_in": "r²SCAN+rVV10", "starting_structure": "a measured one from the Crystallography Open Database"}, "ground_state": {"method": "r²SCAN+rVV10", "program": "dft", "energy_above_hull_meV_per_atom": 192, "band_gap_eV": 5.22, "magnetic_order": "none"}, "notes_on_the_results": {"notes": ["With 2% less and more volume (steps of 0.02 in ln V), and the shape and atoms relaxed, the pressure changes by +0.21 and −0.19 GPa, which is a bulk modulus of 10.1 GPa. Each 1% of volume changes a by 0.38%, b by 0.91% and c by −0.36%, and the angles too.", "The r²SCAN+rVV10 gap changes by −11 meV when squeezed and by +16 meV when stretched, so dE/d ln V is 0.70 eV and dE/dP is −68.6 meV per GPa.", "The gap stays direct, so the least direct gap has nearly the same slope.", "A slope of under 1 eV in the volume is within the method's error, so even its sign is unsure.", "The remaining notes are on the crystal's structure and ground state.", "Its volume ends 7% smaller and its cell's b ends 11% shorter than in the measured structure from which it began. The calculation leaves out thermal and zero-point expansion."]}, "run_times": {"this_property": ["r²SCAN+rVV10 relaxation in a fixed cell, 9 runs (28 atoms, 180 k-points): from 8 s (1 step) to 42 s (9 steps) on 16 vCPUs, summing to 3.8 min.", "r²SCAN+rVV10 single point with band energies, 3 runs (28 atoms, 48 k-points, bands at 70 k-points): 7 to 14 s each on 16 vCPUs, summing to 32 s.", "Together these used 69 vCPU-minutes."]}}